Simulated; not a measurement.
{"formula": "K3Nb8O21", "space_group": "P6_3/mcm", "property": "band gap", "method": {"name": "HSE06, without phonons or spin–orbit coupling", "program": "dft", "known_error": "In our tests HSE06 closed several narrow gaps, of up to 0.3 eV, and an optical one of 0.75 eV. A zero can also be false where the real crystal has a lower symmetry."}, "notes": ["The calculation keeps the crystal's symmetry, so it could miss a gap that needs orbitals or charges to order, or atoms to pair."], "values": {"band_gap_eV": 0.0}, "structure": {"cell": {"a": 9.182, "c": 12.028}, "sites": [["K", "6g", 0.405, 0, 0.25], ["Nb", "4d", "1/3", "2/3", 0], ["Nb", "12k", 0.249, 0, 0.5946], ["O", "6g", 0.7964, 0, 0.25], ["O", "12k", 0.201, 0, 0.0731], ["O", "24l", 0.1676, 0.4811, 0.5955]], "relaxed_in": "r²SCAN", "starting_structure": "a measured one from the Crystallography Open Database"}, "ground_state": {"method": "r²SCAN", "program": "dft", "energy_above_hull_meV_per_atom": 0, "band_gap_eV": 0.0, "magnetic_order": "none"}, "notes_on_the_results": {"notes": ["The remaining notes are on the crystal's structure and ground state.", "The ground state's Fermi level lies about 0.7 eV above a gap of about 2.4 eV, with 2 electrons between them for every 64 atoms."]}, "run_times": {"this_property": ["HSE06 single point with band energies (64 atoms, 2×2×2 k-mesh, bands at 4 k-points): 34 s on 32 vCPUs (AMD EPYC).", "HSE06 single point (64 atoms, 2×2×2 k-mesh): 29 s on 32 vCPUs (AMD EPYC).", "Together these used 34 vCPU-minutes."]}}